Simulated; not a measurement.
{"series": "Permittivity and gap: rutile TiO₂ with n times 1 In for Ti and 1 P for Ti, in the lowest arrangement found, stress-free", "what_changes": "the share", "about": "These values are gathered from the members' own records, and the series may have further members that aren't given here. A pair of members is compared in the methods that have both. The methods disagree on it if two put it in opposite orders, each by more than any stated margin, and it's otherwise too close to tell if one is within that margin. Signs are counted likewise. A percentage is null where the mean size is within the margin. Agreement between methods doesn't show that they're right.", "quantities": [{"quantity": "1000 over the mean static permittivity", "methods_and_checks": [{"for": ["n = 0"], "about": "DFT in VASP at 0 K, in small ordered cells, from structures that the learned potential PET-MAD proposed. Each functional has its own relaxations. A ferroelectric cell's permittivity is that of one frozen domain. So a dopant or strain that makes it more polar can lower it here, and yet raise it at room temperature, by bringing the Curie point nearer. No such permittivity has a check against measurements. Of the checks against measurements that bear on such cells, r²SCAN+rVV10 passed 1 and missed 2, as the members' records say. Undoped rutile TiO₂ is much too soft here. Its permittivity in r²SCAN+rVV10 is about 270 along a and 440 along c, against a measured 90 and 167 at room temperature, and 115 and 251 at 4 K (Samara and Peercy). So it probably turns polar too readily with strain or dopants. In PBEsol even the stress-free crystal distorts, by its vibration at (½, ½, ¼), which the real one doesn't."}, {"for": ["n = 1 in 16 formula units, Ti₁₄InPO₃₂", "n = 1 in 8 formula units, Ti₆InPO₁₆"], "about": "DFT in VASP at 0 K, in small ordered cells, from structures that the learned potential PET-MAD proposed. Each functional has its own relaxations. A ferroelectric cell's permittivity is that of one frozen domain. So a dopant or strain that makes it more polar can lower it here, and yet raise it at room temperature, by bringing the Curie point nearer. No such permittivity has a check against measurements. Of the checks against measurements that bear on such cells, r²SCAN+rVV10 passed 1 and missed 3, as the members' records say. It missed the check of changes with doping and alloying. A doped cell is one arrangement in one shape of cell, either of which can decide the sign of a change. Undoped rutile TiO₂ is much too soft here. Its permittivity in r²SCAN+rVV10 is about 270 along a and 440 along c, against a measured 90 and 167 at room temperature, and 115 and 251 at 4 K (Samara and Peercy). So it probably turns polar too readily with strain or dopants. In PBEsol even the stress-free crystal distorts, by its vibration at (½, ½, ¼), which the real one doesn't."}], "members": [{"member": "n = 0", "note": "Its own record lists a doubt.", "r²SCAN+rVV10": 3.1, "PBEsol": 2.1, "LDA": 4.1}, {"member": "n = 1 in 16 formula units, Ti₁₄InPO₃₂", "note": "By formal charges, its ions' shifts give a polarisation in µC/cm² of 12.7 in r²SCAN+rVV10, 15.4 in PBEsol and 8.7 in the LDA. Its own record lists a doubt.", "r²SCAN+rVV10": 4.8, "PBEsol": 6.4, "LDA": 6.7}, {"member": "n = 1 in 8 formula units, Ti₆InPO₁₆", "note": "By formal charges, its ions' shifts give a polarisation in µC/cm² of 22.3 in r²SCAN+rVV10, 22.1 in PBEsol and 19.1 in the LDA. Its own record lists a doubt.", "r²SCAN+rVV10": 11.2, "PBEsol": 9.4, "LDA": 11.0}], "agreement": {"margin": 0.3, "all methods": {"on_each_member's_sign": {"agree": 3, "disagree": 0}, "on_each_pair's_order": {"agree": 3, "disagree": 0}}, "PBEsol against r²SCAN+rVV10": {"on_each_member's_sign": {"agree": 3, "disagree": 0}, "on_each_pair's_order": {"agree": 3, "disagree": 0}, "mean_difference": -0.4, "mean_absolute_difference_as_percent_of_the_mean_size": 23.0, "mean_absolute_difference_in_changes_between_members_as_percent_of_their_mean_size": 42.0}, "LDA against r²SCAN+rVV10": {"on_each_member's_sign": {"agree": 3, "disagree": 0}, "on_each_pair's_order": {"agree": 3, "disagree": 0}, "mean_difference": 0.9, "mean_absolute_difference_as_percent_of_the_mean_size": 16.2, "mean_absolute_difference_in_changes_between_members_as_percent_of_their_mean_size": 25.9}}}, {"quantity": "the permittivity between fields of ±1 MV/cm along the most polarisable axis", "methods_and_checks": [{"for": ["n = 0"], "about": "DFT in VASP at 0 K, in small ordered cells, from structures that the learned potential PET-MAD proposed. Each functional has its own relaxations. Of the checks against measurements that bear on such cells, r²SCAN+rVV10 passed none and missed 1, as the members' records say."}, {"for": ["n = 1 in 16 formula units, Ti₁₄InPO₃₂", "n = 1 in 8 formula units, Ti₆InPO₁₆"], "about": "DFT in VASP at 0 K, in small ordered cells, from structures that the learned potential PET-MAD proposed. Each functional has its own relaxations. Of the checks against measurements that bear on such cells, r²SCAN+rVV10 passed none and missed 1, as the members' records say. A doped cell is one arrangement in one shape of cell, either of which can decide the sign of a change."}], "members": [{"member": "n = 0", "note": "Its own record lists a doubt.", "r²SCAN+rVV10": 304.0, "PBEsol": 415.0, "LDA": 272.0}, {"member": "n = 1 in 16 formula units, Ti₁₄InPO₃₂", "note": "Its own record lists a doubt.", "r²SCAN+rVV10": 146.0, "PBEsol": 169.0, "LDA": 135.0}, {"member": "n = 1 in 8 formula units, Ti₆InPO₁₆", "note": "Its own record lists a doubt.", "r²SCAN+rVV10": 138.0, "PBEsol": 166.0, "LDA": 104.0}], "agreement": {"margin": 8.2, "all methods": {"on_each_member's_sign": {"agree": 3, "disagree": 0}, "on_each_pair's_order": {"agree": 2, "disagree": 0, "too_close_to_tell": 1}}, "PBEsol against r²SCAN+rVV10": {"on_each_member's_sign": {"agree": 3, "disagree": 0}, "on_each_pair's_order": {"agree": 2, "disagree": 0, "too_close_to_tell": 1}, "mean_difference": 54.0, "mean_absolute_difference_as_percent_of_the_mean_size": 27.6, "mean_absolute_difference_in_changes_between_members_as_percent_of_their_mean_size": 53.0}, "LDA against r²SCAN+rVV10": {"on_each_member's_sign": {"agree": 3, "disagree": 0}, "on_each_pair's_order": {"agree": 2, "disagree": 0, "too_close_to_tell": 1}, "mean_difference": -25.7, "mean_absolute_difference_as_percent_of_the_mean_size": 13.1, "mean_absolute_difference_in_changes_between_members_as_percent_of_their_mean_size": 13.9}}}, {"quantity": "the gap, in eV", "methods_and_checks": [{"for": ["n = 0"], "about": "DFT in VASP at 0 K, in small ordered cells, from structures that the learned potential PET-MAD proposed. Each functional has its own relaxations, but for the hybrids and any G₀W₀, which are on the r²SCAN+rVV10 structures. Of the checks against measurements that bear on such cells, HSE06 passed 1 and missed none, as the members' records say."}, {"for": ["n = 1 in 16 formula units, Ti₁₄InPO₃₂", "n = 1 in 8 formula units, Ti₆InPO₁₆"], "about": "DFT in VASP at 0 K, in small ordered cells, from structures that the learned potential PET-MAD proposed. Each functional has its own relaxations, but for the hybrids and any G₀W₀, which are on the r²SCAN+rVV10 structures. Of the checks against measurements that bear on such cells, HSE06 passed 1 and missed none, as the members' records say. A doped cell is one arrangement in one shape of cell, either of which can decide the sign of a change."}], "members": [{"member": "n = 0", "note": "Its own record lists a doubt.", "r²SCAN+rVV10": 2.21, "PBEsol": 1.87, "LDA": 1.84, "HSE06": 3.4, "dielectric-dependent hybrid": 3.0, "G₀W₀": 3.56}, {"member": "n = 1 in 16 formula units, Ti₁₄InPO₃₂", "note": "Its own record lists a doubt.", "r²SCAN+rVV10": 2.19, "PBEsol": 1.86, "LDA": 1.77, "HSE06": 3.37, "dielectric-dependent hybrid": 3.09}, {"member": "n = 1 in 8 formula units, Ti₆InPO₁₆", "note": "Its own record lists a doubt.", "r²SCAN+rVV10": 2.5, "PBEsol": 2.14, "LDA": 2.08, "HSE06": 3.72, "dielectric-dependent hybrid": 3.57}], "agreement": {"margin": 0.02, "all methods": {"on_each_member's_sign": {"agree": 3, "disagree": 0}, "on_each_pair's_order": {"agree": 2, "disagree": 1}}, "PBEsol against r²SCAN+rVV10": {"on_each_member's_sign": {"agree": 3, "disagree": 0}, "on_each_pair's_order": {"agree": 2, "disagree": 0, "too_close_to_tell": 1}, "mean_difference": -0.343, "mean_absolute_difference_as_percent_of_the_mean_size": 14.9, "mean_absolute_difference_in_changes_between_members_as_percent_of_their_mean_size": 9.7}, "LDA against r²SCAN+rVV10": {"on_each_member's_sign": {"agree": 3, "disagree": 0}, "on_each_pair's_order": {"agree": 2, "disagree": 0, "too_close_to_tell": 1}, "mean_difference": -0.403, "mean_absolute_difference_as_percent_of_the_mean_size": 17.5, "mean_absolute_difference_in_changes_between_members_as_percent_of_their_mean_size": 16.1}, "HSE06 against r²SCAN+rVV10": {"on_each_member's_sign": {"agree": 3, "disagree": 0}, "on_each_pair's_order": {"agree": 2, "disagree": 0, "too_close_to_tell": 1}, "mean_difference": 1.2, "mean_absolute_difference_as_percent_of_the_mean_size": 52.0, "mean_absolute_difference_in_changes_between_members_as_percent_of_their_mean_size": 12.9}, "dielectric-dependent hybrid against r²SCAN+rVV10": {"on_each_member's_sign": {"agree": 3, "disagree": 0}, "on_each_pair's_order": {"agree": 2, "disagree": 0, "too_close_to_tell": 1}, "mean_difference": 0.92, "mean_absolute_difference_as_percent_of_the_mean_size": 40.0, "mean_absolute_difference_in_changes_between_members_as_percent_of_their_mean_size": 90.3}}}]}